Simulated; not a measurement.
{"formula": "ZrTiSb", "space_group": "I4/mmm", "property": "plasma frequency and Fermi velocity", "method": {"name": "r²SCAN", "program": "The DFT code and BoltzTraP2 26.3.1", "known_error": "In our tests on 28 metals, its plasma frequencies missed the measured ones by 13% in the median and were mostly too high, most of all in the magnets Fe and FeSn, at 1.7 and 2.6 times the measured."}, "notes": ["BoltzTraP2 interpolated the bands from 1897 irreducible k-points. The sums over the Fermi surface are at 300 K, without spin–orbit coupling, averaged over magnetic domains. The plasma frequency is Drude's, unscreened. All electrons are taken to have one mean free path λ, which isn't calculated. Correlations that make electrons heavier are left out.", "These are the figures of the magnetic order that is given, and can change much with that order."], "caution": "The crystal's structure or ground state is in some doubt; see the notes after the results.", "structure": {"cell": {"a": 4.001, "c": 15.495}, "sites": [["Zr", "4e", 0, 0, 0.1775], ["Ti", "4c", 0, 0.5, 0], ["Sb", "4e", 0, 0, 0.3688]], "relaxed_in": "r²SCAN", "starting_structure": "a calculated one from the Open Quantum Materials Database"}, "values": {"plasma_frequency_eV": 1.98, "rms_fermi_velocity_1e5_m_per_s": 2.81, "resistivity_times_mean_free_path_1e-16_ohm_m2": 40.0, "lowest_plasma_frequency_eV": 1.53, "highest_plasma_frequency_eV": 2.16, "resistivity_times_mean_free_path_along_best_axis_1e-16_ohm_m2": 34.2, "resistivity_times_mean_free_path_along_worst_axis_1e-16_ohm_m2": 60.5}, "ground_state": {"method": "r²SCAN", "program": "dft", "energy_above_hull_meV_per_atom": 0, "magnetic_order": "antiferromagnetic"}, "notes_on_the_results": {"notes": ["The plasma frequency is 2.16 eV in the ab plane and 1.53 along c, with a root mean square of 1.98. On their own k-mesh, these sums have 0.39 states per eV and atom at the Fermi level.", "The resistivity times λ is 34.2 × 10⁻¹⁶ Ω m² in the ab plane and 60.5 along c, with a harmonic mean of 40.0.", "The remaining notes are on the crystal's structure and ground state.", "Only some starts reach its moments, and DFT often gives such a metal moments that the real one lacks, so this one's may not be real.", "In its magnetic order, a distortion strains the crystal by up to 0.5% and shifts atoms by up to 0.02 Å, which is averaged out in the structure that is given."]}, "run_times": {"this_property": ["r²SCAN single point with band energies, 9 runs (12 atoms, 400 k-points, spin-polarised): from 54 s (bands at 86 k-points) to 2.3 min (bands at 633 k-points) on 16 vCPUs (AMD EPYC), summing to 16 min.", "BoltzTraP2, band interpolation and Boltzmann transport, 4 runs (12 atoms): from 4 s (14 bands, 86 irreducible k-points) to 18 s (16 bands, 1,897 irreducible k-points) on 4 vCPUs, summing to 31 s.", "Together these used 4.3 vCPU-hours."]}}